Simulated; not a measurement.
{"formula": "CdTiGeO5", "space_group": "C2/c", "property": "relaxed structure and formation energy", "method": {"name": "r²SCAN", "program": "dft", "known_error": "On oxides and halides in our tests, it missed measured formation enthalpies by 0.07 eV per atom and volumes by 1% on average. Its competing phases and elements may have used any of our builds. Put on one zero, their energies agreed within 0.13 meV per atom in nine of ten, but about one magnetic run in fifty ended in another state."}, "notes": ["A learned potential took the relaxation's first steps, and DFT finished it. No distortion of lower symmetry was looked for, except any that an order of spins or orbitals brings, so the crystal may be unstable against one.", "The hull is built from a list of measured and predicted phases of these elements, in the same method. Most of those were relaxed by a learned potential and then loosely by DFT, which in a few left the potential's cell as it was.", "In our tests the cohesive energies of 22 transition metals missed by 0.4 eV per atom on average, and a compound carries its elements' errors in proportion.", "A label such as O1 counts that element's sites, in the structure's order.", "The formation energy is relative to hcp Cd, ω-Ti (lower in r²SCAN than its usual form), diamond Ge and O₂ molecules.", "Our list of phases has no other structure of this formula, so none was compared.", "The gap in r²SCAN is typically 20 to 30% too narrow, by our tests."], "structure": {"cell": {"a": 6.611, "b": 8.825, "c": 7.161, "beta": 113.85}, "sites": [["Cd", "4e", 0, 0.3263, 0.25], ["Ti", "4a", 0, 0, 0], ["Ge", "4e", 0, 0.6806, 0.25], ["O", "4e", 0, 0.0706, 0.25], ["O", "8f", 0.1113, 0.2074, 0.6129], ["O", "8f", 0.1884, 0.4443, 0.9228]], "relaxed_in": "r²SCAN", "before_relaxation": {"source": "a calculated one from the Alexandria database", "space_group": "C2/c", "cell": {"a": 6.778, "b": 8.904, "c": 7.28, "beta": 114.42}, "sites": [["Cd", "4e", 0, 0.3234, 0.25], ["Ti", "4a", 0, 0, 0], ["Ge", "4e", 0, 0.6783, 0.25], ["O", "4e", 0, 0.0671, 0.25], ["O", "8f", 0.1026, 0.2104, 0.6071], ["O", "8f", 0.1903, 0.4488, 0.9165]]}}, "values": {"formation_energy_eV_per_atom": -2.26, "energy_above_hull_meV_per_atom": 16, "cohesive_energy_eV_per_atom": 5.24, "band_gap_eV": 2.92, "gap_is_direct": false, "least_direct_gap_eV": 2.98, "density_g_per_cm3": 5.44, "volume_Å3_per_atom": 11.94, "magnetic_order": "none", "dimensions_of_bonding": 3, "is_polar": false, "nearest_neighbours_Å": {"Ge–O": 1.75, "Ti–O": 1.9, "Cd–O": 2.26}, "neighbours": {"Cd": "7 O at 2.26 to 2.62 Å", "Ti": "6 O (2 at 1.90, 2 at 1.97 and 2 at 2.02 Å) [TiO₆ octahedron, angles 87 to 93°]", "Ge": "4 O at 1.75 Å [GeO₄ tetrahedron, angles 102 to 114°]", "O1": "2 Ti at 1.90 Å (142° apart) and 1 Cd at 2.26 Å", "O2": "1 Ge at 1.75 Å, 1 Ti at 2.02 Å (Ge–O–Ti 125°) and 2 Cd at 2.37 and 2.62 Å", "O3": "1 Ge at 1.75 Å, 1 Ti at 1.97 Å (Ge–O–Ti 136°) and 1 Cd at 2.44 Å"}, "shortest_distances_of_other_pairs_Å": {"Cd–Ge": 3.13, "Ti–Ge": 3.34, "Cd–Ti": 3.39, "Ti–Ti": 3.58, "Ge–Ge": 3.96, "Cd–Cd": 4.0}, "lowest_mixture_of_other_formulas": [{"formula": "Cd2Ge3O8", "space_group": "C2/m", "share_of_atoms": 0.542, "formation_energy_eV_per_atom": -1.687, "structure_is_from": "Alexandria"}, {"formula": "TiO2", "space_group": "I4_1/amd", "share_of_atoms": 0.25, "formation_energy_eV_per_atom": -3.326, "structure_is_from": "the Materials Project"}, {"formula": "CdTiO3", "space_group": "R-3", "share_of_atoms": 0.208, "formation_energy_eV_per_atom": -2.547, "structure_is_from": "the Materials Project"}], "energy_above_that_mixture_meV_per_atom": 16}, "notes_on_the_results": {"notes": ["Through its 7 O, Cd shares edges with 2 Cd, 4 Ti and 1 Ge, and corners with 4 Ge. Through its 6 O, Ti shares edges with 4 Cd, and corners with 2 Ti (Ti–O–Ti 142°) and 4 Ge. Through its 4 O, Ge shares an edge with 1 Cd, and corners with 4 Cd and 4 Ti.", "The TiO₂ in the mixture lies 14 meV per atom below its usual form, which is in space group P4_2/mnm (COD 9001681).", "No moments survive from a start with parallel spins.", "The band gap is indirect, from a point near k = (0.33, 0.44, −0.33) to Γ. The least direct gap lies at Γ. Here k is in the reciprocal axes of the conventional cell."]}, "run_times": {"relaxation_and_ground_state": ["The learned potential PET-MAD, first guess at the structure, which DFT may not use (16 atoms): 7 s on 4 vCPUs (AMD EPYC).", "r²SCAN single point (16 atoms, 48 k-points, spin-polarised): 23 s on 4 vCPUs (Intel Xeon).", "r²SCAN single point (16 atoms, 245 k-points): 5 s on 16 vCPUs (AMD EPYC).", "r²SCAN relaxation (16 atoms, 48 k-points, 5 steps): 8 s on 16 vCPUs (Intel Xeon).", "r²SCAN single point with band energies (16 atoms, 48 k-points, bands at 105 k-points): 9 s on 16 vCPUs (Intel Xeon).", "r²SCAN single point with band energies, 2 runs (16 atoms, 48 k-points): 17 s (bands at 15 k-points) and 22 s (bands at 35 k-points) on 4 vCPUs (Intel Xeon).", "Together these used 10 vCPU-minutes."]}}